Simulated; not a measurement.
{"formula": "Ag5Ga4", "space_group": "Immm", "property": "optical response and colour of a metal", "method": {"name": "r²SCAN", "program": "dft", "known_error": "In our tests on 21 metals, its reflectance near 633 nm missed the measured one by 4 percentage points in the median, but by 19 to 28 in copper, TiN and AuAl₂, and in an earlier test by 38 in VN."}, "notes": ["The spectrum is that of independent particles, without local fields or spin–orbit coupling. The free electrons' damping isn't calculated, but taken as 0.1 eV. The transitions between bands are smeared by 0.1 eV, and their lifetimes, which would smooth peaks and dips, are left out.", "A reflectance is a flat surface's at normal incidence, and the colour is that of its mirror reflection in daylight. They and ε are means over polarisations. The film is free-standing and has that mean ε, and the sunlight is AM1.5G. The sphere is far smaller than the wavelength, and a value for a range is a mean over photon energy.", "r²SCAN puts the filled d bands of Ag too high, so any transitions from them begin too low, in a true metal by some tenths of an eV.", "The lowest plasmon is taken as the first energy at which ε₁ rises through zero with an ε₂ under 2, or under 5 if that zero is sharp. The strongest peak of energy loss can lie far higher. Over 8 eV ε₁ often grazes zero, so the plasmon can be many eV wide, and another zero could have counted. Its energy hasn't been tested against measurement."], "caution": "The crystal's structure or ground state is in some doubt; see the notes after the results.", "values": {"unscreened_plasma_energy_of_free_electrons_eV": 6.89, "least_unscreened_plasma_energy_over_polarisations_eV": 5.92, "polarisation_of_plasmon_and_onset": "along a", "lowest_plasmon_eV": 10.33, "interband_onset_eV": null, "reflectance_percent": {"450 nm": 77, "550 nm": 80, "633 nm": 82, "650 nm": 82}, "permittivity_at_633_nm": {"ε1": -27, "ε2": 20}, "interband_ε2": {"0.5 eV": 98, "0.75 eV": 81, "1 eV": 68, "1.25 eV": 52, "1.5 eV": 36, "2 eV": 19, "3 eV": 8.4, "5 eV": 3.6}, "plasmonic_quality_−ε1/ε2_at_633_nm": 1.4, "colour_CIELAB": {"L*": 92, "a*": -1, "b*": 2, "C*": 2}, "sunlight_absorbed_by_an_opaque_piece_percent": 19, "daylight_through_a_10_nm_film_percent": 18, "width_of_hyperbolic_range_eV": 0.0, "absorption_of_a_small_sphere_in_water_um2_per_um3": {"400 to 700 nm": 9.7, "700 to 1350 nm": 1.8}, "mean_interband_ε2_from_800_to_2500_nm": 65}, "structure": {"cell": {"a": 2.918, "b": 8.586, "c": 12.228}, "sites": [["Ag", "2a", 0, 0, 0], ["Ag", "4g", 0, 0.3339, 0], ["Ag", "4i", 0, 0, 0.325], ["Ga", "8l", 0, 0.3288, 0.3343]], "relaxed_in": "r²SCAN", "starting_structure": "a calculated one from the Alexandria database"}, "ground_state": {"method": "r²SCAN", "program": "dft", "energy_above_hull_meV_per_atom": 59, "magnetic_order": "none"}, "notes_on_the_results": {"notes": ["The free electrons' plasma energy is 6.89 eV (8.0 along a, 5.9 along b and 6.6 along c). The plasmon is given for light polarised along a, where the crystal conducts best. With the transitions between bands, the lowest plasmon lies at 10.33 eV, where that polarisation's ε₁ rises through zero and ε₂, with the free electrons' part, is 1.5.", "For light polarised along a, the ε₂ of the transitions between bands is already over 1 at 0.3 eV, the lowest energy that is looked at, so no onset is given. A clear window, in which it stays under 1 just above the plasmon, is looked for only where the plasmon lies under 5 eV.", "At 633 nm, by axis, ε is −30 + 12i along a, −25 + 26i along b and −26 + 22i along c. Depending on the polarisation, it reflects 88% along a, 77% along b and 80% along c, a contrast of 11 points.", "The absorption of a small sphere of it in water has no strong, clear peak between 0.5 and 5 eV, but rises to 145 μm² per μm³ by 5 eV. The sphere's plasmon needs ε₁ near −3.5 and a small ε₂.", "The remaining notes are on the crystal's structure and ground state.", "The crystal's relaxation moved far from the starting structure."]}, "run_times": {"this_property": ["r²SCAN single point with independent-particle optics (9 atoms, 375 k-points, 121 bands, k·p interpolation between the k-points): 1.8 min on 4 vCPUs (AMD EPYC)."]}}